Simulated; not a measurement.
{"formula": "Ca2Pt6Si3", "space_group": "P-62m", "property": "electric field gradients and quadrupole couplings", "method": {"name": "r²SCAN", "program": "dft", "known_error": "In our tests on 74 crystals, 83 quadrupole couplings of various elements lay typically 10% from the measured ones, and within 25% four times in five, though small ones can be far off."}, "notes": ["Spin–orbit coupling is left out, which can move the gradients at and beside Pt. In our tests it moved some heavy elements' by next to nothing, and Bi's in Bi₂Se₃ by over half."], "caution": "Some of these results are doubtful; see the notes after them.", "values": {"sites": null}, "structure": {"cell": {"a": 7.314, "c": 4.167}, "sites": [["Ca", "2c", "1/3", "2/3", 0], ["Pt", "3f", 0.2169, 0, 0], ["Pt", "3g", 0.6896, 0, 0.5], ["Si", "3g", 0.3708, 0, 0.5]], "relaxed_in": "r²SCAN", "starting_structure": "a calculated one from the Alexandria database"}, "ground_state": {"method": "r²SCAN", "program": "dft", "energy_above_hull_meV_per_atom": 71, "magnetic_order": "none"}, "notes_on_the_results": {"notes": ["The gradients are for atoms at rest. Vzz is the tensor's principal value of largest size, in 10²¹ V/m², and η its asymmetry. A site's number counts its element's sites in the structure's order. None is given as a value, since a gradient at Pt didn't settle.", "At Pt1, Vzz = −13.4 along c and η = 0.76.", "The gradient at Pt2 didn't settle, since its Vzz of about +0.73 changes by 0.44 on a coarser mesh of k-points.", "By Löwdin's projections, Pt1's d orbitals hold 9.04 electrons, and dxy + dx²−y² − (dxz + dyz)/2 − dz² is +0.11, with z along the axis of Vzz. These counts move charge from anions to cations, so they compare only between sites with like neighbours, and to about 0.03 electron. A positive imbalance makes Vzz more positive, but uneven p orbitals, which aren't counted, often outweigh it.", "Vzz at other sites: Ca +1.91, Si +3.75.", "At another element's site that isn't called unsure, a coarser mesh of k-points may change the gradient by up to a quarter, or by 0.04 × 10²¹ V/m² where it is small."]}, "run_times": {"this_property": ["r²SCAN single point with electric field gradients (11 atoms, 1,215 k-points, 800 eV cutoff): 31 s on 16 vCPUs (AMD EPYC).", "r²SCAN single point with electric field gradients (11 atoms, 588 k-points, 800 eV cutoff): 65 s on 4 vCPUs (AMD EPYC).", "r²SCAN single point (11 atoms, 588 k-points): 53 s on 4 vCPUs (Intel Xeon).", "Together these used 16 vCPU-minutes."]}}